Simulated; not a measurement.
{"formula": "V3Si", "space_group": "Pm-3n", "property": "relaxed structure and ground state", "method": {"name": "B3LYP", "program": "dft", "in_general": "The crystal is relaxed with density functional theory in a plane-wave PAW code, using B3LYP, a hybrid functional that was fitted to molecules, with a fifth of exact exchange, with spin. DFT starts from a learned potential's guess (PET-MAD or PET-OMat) where that lies near the starting structure, and from the starting structure too where the guess goes far. A few collinear magnetic orders are tried wherever a moment survives, and the relaxation keeps the starting symmetry unless such an order lowers it. All this is at 0 K, for perfectly ordered crystals, without zero-point energy, spin–orbit coupling, a Hubbard U or long-range dispersion forces. Here r²SCAN relaxes each crystal first and searches its magnetic orders. B3LYP then relaxes it again on a coarser k-mesh, and its energy is corrected to the usual mesh by the change that r²SCAN shows between the two. In HSE06, where we tested it, that leaves an error of about 2 meV per atom in an insulator, and up to 20 in a metal. Where both functionals give a crystal no moments and a gap of over 0.15 eV, and r²SCAN shows that the coarser mesh displaces its structure, that is corrected in the same way."}, "notes": ["B3LYP began from r²SCAN's result, and ran on a coarser k-mesh. Its energy is corrected to the usual mesh by the change that r²SCAN shows between the two, which in a metal leaves it uncertain by 5 to 20 meV per atom."], "values": {"volume_Å3_per_atom": 13.01, "density_g_per_cm3": 5.77, "band_gap_eV": 0.0, "magnetic_order": "ferromagnetic", "net_spin_moment_μB_per_formula_unit": 0.36, "largest_atomic_spin_moment_μB": 0.08}, "structure": {"cell": {"a": 4.704}, "sites": [["V", "6c", 0.25, 0, 0.5], ["Si", "2a", 0, 0, 0]], "relaxed_in": "B3LYP", "starting_structure": "a measured one from the Crystallography Open Database", "before_relaxation": {"space_group": "Pm-3n", "cell": {"a": 4.732}, "sites": [["V", "6c", 0.25, 0, 0.5], ["Si", "2a", 0, 0, 0]]}}, "measured": ["Measured at an unlisted temperature: a = 4.732 Å (Kitchingman et al., Journal of Applied Crystallography 12, 473, 1979; COD 2300555). The relaxed volume is 1.8% smaller."], "notes_on_the_results": {"notes": ["Relaxed V₃Si: space group Pm-3n, 8 atoms in the primitive cell, 13.01 Å³ per atom, 5.77 g/cm³", "Neighbours: V has 10 V (2 at 2.35 and 8 at 2.88 Å) and 4 Si at 2.63 Å. Si has 12 V at 2.63 Å [icosahedron].", "Formation energy: −0.426 eV per atom, from bcc V (space group Im-3m) and Si (space group Fd-3m).", "Magnetism: ferromagnetic, with a net moment of 0.36 μB per formula unit (μ₀M = 0.081 T). The moments within atomic spheres, whose radii are about 0.4 of each atom's shortest bond and so grow with it, are V 0.08 μB. This order is the lowest that a search in r²SCAN found from ten collinear starts. In r²SCAN itself, the best order with opposed spins lies 3.8 meV per V above parallel spins.", "r²SCAN had relaxed the crystal to 12.79 Å³ per atom.", "Band gap (B3LYP): none, so it is a metal."]}, "run_times": {"this_calculation": ["r²SCAN single point, 15 runs (8 atoms): from 2 s (108 k-points) to 1.9 min (500 k-points, spin-polarised, light settings) on 4 vCPUs, summing to 7.2 min.", "r²SCAN single point, 3 runs (16 atoms, spin-polarised, light settings): from 24 s (6×6×6 k-mesh) to 69 s (250 k-points) on 16 vCPUs (AMD EPYC), summing to 2.1 min.", "r²SCAN relaxation (8 atoms, 500 k-points, spin-polarised, 3 steps): 7 s on 16 vCPUs (AMD EPYC).", "B3LYP single point, 3 runs (8 atoms, 108 k-points): from 17 s to 47 s (spin-polarised) on 16 vCPUs (AMD EPYC), summing to 1.7 min.", "B3LYP relaxation, 2 runs (8 atoms, 108 k-points, 3 steps): 50 s and 1.9 min (spin-polarised) on 16 vCPUs (AMD EPYC).", "Together these used 2.2 vCPU-hours."]}}